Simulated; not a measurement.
{"formula": "NbCoRuAl", "space_group": "F-43m", "property": "magnetocrystalline anisotropy and orbital moments", "method": {"name": "r²SCAN with spin–orbit coupling, in the projected form, by second variation, summed by tetrahedra", "program": "dft", "known_error": "On 20 ferromagnetic metals in our tests, given their measured structures and orders, it had the measured easy direction for 16 and the anisotropy constant within a factor of two for 10, but another order can reverse its sign. r²SCAN has no unique form for spins that can tilt. On 60 random magnets with small cells, in the DFT code but with smearing, older PAW data and coarser k-meshes, the spin–orbit part in its multicollinear form, which we trust less, differed from the projected form's by a median of 21%, and had the other sign for 6. In the projected form, second variation came within 10% of self-consistent runs for 56 of the 58 of those that had both."}, "notes": ["The anisotropy is for 0 K, and includes the dipolar energy. We haven't tested the orbital moments against measurements.", "The remaining notes are on the crystal's structure and ground state.", "r²SCAN puts the magnetic metals Cr, Fe and Co too low in energy beside many of their compounds, so one that has been made can seem unstable, most of all where that element is among its competing phases.", "r²SCAN can give a metal moments that are too large, or that the real one lacks, and can choose the wrong order."], "values": {"anisotropy_constant_MJ_per_m3": -0.38, "anisotropy_energy_meV_per_magnetic_atom": -0.13, "easy_plane_at_right_angles_to": "c", "direction_is_clear_of_the_k_point_error": true, "orbital_moments_μB": {"spins along c": {"Co": 0.048, "Ru": 0.005}, "spins along a": {"Co": 0.044, "Ru": 0.005}}}, "structure": {"cell": {"a": 6.071}, "sites": [["Nb", "4a", 0, 0, 0], ["Co", "4c", 0.25, 0.25, 0.25], ["Ru", "4d", 0.75, 0.75, 0.75], ["Al", "4b", 0.5, 0.5, 0.5]], "relaxed_in": "r²SCAN", "starting_structure": "a calculated one from the Open Quantum Materials Database"}, "ground_state": {"method": "r²SCAN", "program": "dft", "energy_above_hull_meV_per_atom": 64, "magnetic_order": "antiferromagnetic"}, "notes_on_the_results": {"notes": ["In the calculated order, spins are opposed in 2/3 of the Co–Co pairs at 4.29 Å and in none at 6.07 Å. The real crystal's pattern can be another.", "Spin–orbit coupling is added to the collinear state by second variation. In r²SCAN the spin moments within atomic spheres are Co ±1.43, Ru ±0.14 μB.", "The spins lie in the plane at right angles to c. Along c they cost 0.134 meV per magnetic atom more, so K = −0.383 MJ/m³, to within about 0.039 from the k-points and how they are summed. The order has less symmetry than the crystal, and this is for the domain whose spins are reversed by the shortest step along [011] and kept by that along [110].", "In meV per magnetic atom, the energy along a less that along c is made of −0.125 from spin–orbit coupling in second variation with smearing, −0.001 from removing the smearing and −0.008 from the dipolar fields between the atoms (without a sample's shape). Half the change in each element's spin–orbit energy is Nb −0.066, Co −0.038, Ru −0.017, Al +0.001. That splits what two elements cause together equally between them, and would add up to the first part if second order were exact.", "Orbital moments are means over a site's atoms, projected on orthogonalised (Löwdin) atomic orbitals, in second variation, and positive where parallel to the atom's spin.", "The dipolar part is summed over the spin density of the run without spin–orbit coupling. It leaves out each atom's field on itself, taking an atom to be all the points that lie nearest to it.", "In its projected form, r²SCAN sees the spin density only along the direction that is being tested, so a tilt of the spins away from that direction has no exchange field.", "The finest k-mesh has 3,456 points. The directions' energies are summed on it by tetrahedra, which have no smearing but converge more slowly with the k-mesh. The density, the spin and orbital moments and the elements' shares have a Gaussian smearing of 0.1 eV. The PAW data and the cutoff, of 561 eV, are the defaults of the DFT code."]}, "run_times": {"this_property": ["r²SCAN single point (8 atoms, 432 k-points, spin-polarised): 24 s on 4 vCPUs (Intel Xeon).", "NumPy and SciPy, dipolar sum over the spin density: 4 s on 4 vCPUs (Intel Xeon).", "r²SCAN single point with force-theorem magnetic anisotropy, continued from the converged state (8 atoms, 432 k-points, 3,456-point k-mesh for the non-self-consistent bands, spin-polarised): 3.4 min on 4 vCPUs (Intel Xeon).", "Together these used 15 vCPU-minutes."]}}